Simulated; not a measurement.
{"property": "core-level binding energies and their shifts (XPS)", "surface": "bare bixbyite In₂O₃(111)", "species": "Hhfac (hexafluoroacetylacetone (enol)), adsorbed whole. 1 of its C is bonded to 1 O of the surface; 2 of its O are each bonded to 1 In of the surface. Within the adsorbate 1 O–H bond opened and 1 O–H bond formed.", "structure_from": "r²SCAN+rVV10 in our DFT code relaxed it, after a search with a learned potential. It's the lowest structure found in which the adsorbate stays whole, and its reactions, which may lead lower, weren't searched for. In that functional it lies at -2.41 eV from the clean slab and the free adsorbate.", "series": ["Core levels after adsorption of Hhfac on bare oxides, changing the oxide", "Core levels after adsorption of Hhfac on bixbyite In₂O₃(111), changing how the surface is ended"], "slab": "The slab was cut from the bulk crystal, with 3 trilayers, of which the lowest is held. Its back is bare and relaxed. Here its cell has 74 O, 48 In, 5 C, 6 F and 2 H in all, on 1.78 nm², which makes 0.56 of the added species per nm².", "definition": "A binding energy is the energy that takes one electron out of that atom's core shell, with the other electrons relaxed and the nuclei held, as in the main line of an X-ray photoelectron spectrum (XPS). It counts from the clean face's vacuum level, with the substrate's own lines held where they are on the clean face, as spectra are aligned in practice. A measured spectrum counts from the sample's Fermi level, and so lies several eV lower, so it's the distances between the lines here, the substrate's included, that compare with one. A shift is this line less the other, so that a positive one is a higher binding energy. Its initial-state part is the change in the depth of the shell's Kohn–Sham level without a hole, and its final-state part is the rest, which is negative where the hole is better screened. Satellites, multiplets and vibrations are left out.", "method": "Plane-wave PAW DFT in VASP 6.6.1, in r²SCAN, HSE06 and PBEsol, all on that one structure, with a cutoff of 450 eV, real-space projectors, Gaussian smearing of 0.05 eV, the Γ point, and the Coulomb kernel cut off across the vacuum. The PAW files are O, In_d, C, F and H. Each energy is the difference of two self-consistent total energies, with and without the hole (ΔSCF). The hole is spherical and has no spin, and the rest of the core is frozen. The runs have no spin. The electron leaves the slab. Our own classical correction turns the thin slab, with a hole in every cell, into a thick solid with one hole. It treats the hole as a charge in a layered dielectric (after Komsa and Pasquarello, Phys. Rev. Lett. 110, 095505, 2013), whose permittivity is the slab's own answer to a field in r²SCAN. With a hole the bands' fillings are held, with few or no empty bands, so VASP's warnings of too few bands and of their order are expected. The energy is minimised until a step gains under 3 meV, or for at most 16 steps (twice, if those still gain over 30), in PBEsol from the ground state's orbitals, and then in each other functional from the last one's. That aims at the state which grows out of the ground state, though where the hole pulls an empty level down, electrons can drift into it. Charges are Bader's, from critic2, and count the hole's own. They're only a rough guide to a shift, since a hole makes its atom's basin swell, and the border between two atoms of one element moves easily. So a species' gain of Bader electrons overstates what the hole draws from the slab, most of all where its atom is bonded to the surface. A bond here is a distance within about 0.4 Å of the sum of two covalent radii.", "scale": "The calculation gives only differences, so each functional is made to match one measured line of each element, which no shift depends on: O 1s at 539.9 eV in H2O gas (as given by Ozaki et al., 2016); C 1s at 290.84 eV in CH4 gas (as given by Wang and Chong, 2025); F 1s at 694.31 eV in HF gas (as given by Beach, 1985); In 3d5/2 at 443.9 eV from the Fermi level in indium (as given by the X-Ray Data Booklet), with HSE06 made to match r²SCAN on InMe3 gas instead. ", "known_errors": "Our lab check was on OH, water and small molecules on oxides, half of them on TiO₂. r²SCAN missed 14 measured shifts between two lines of one element in one sample by 0.30 eV on average, or 11% of their mean size (HSE06 by 0.31 eV and PBEsol by 0.29 eV), and by 1.1 at most, and had the right sign in 14 of the 14 of 0.2 eV or more. It missed 4 distances between lines of unlike elements by 0.34 eV on average, or 0.16% (HSE06 by 0.26 eV and PBEsol by 0.53 eV), and by 0.5 at most. That met our own marks. It had no case like this one, with such a species on this sort of substrate, so these values' errors may be larger. The scale of In is set in a metallic crystal, and carries over to other materials less well. On such scales r²SCAN's binding energies of gases were off from measurements by -0.1 to +0.1 eV for Sn, -1.2 to -0.3 eV for Ti, -1.1 to -0.3 eV for Cr, +0.3 to +0.4 eV for Fe and +0.2 to +0.9 eV for Co (at most 0.3%), and no other element was tested. A distance between such a line and another element's has that error too, and shifts between like compounds should be surer. On the molecules by which we chose the PAW files, r²SCAN's shifts differed on average from those of all-electron PySCF, whose whole core relaxes, by 0.03 eV for O (2%; 8 molecules; 0.05 eV in the final-state part alone), 0.05 eV for C (1%; 10 molecules; 0.03 eV in the final-state part alone), 0.03 eV for F (3%; 8 molecules; 0.01 eV in the final-state part alone) and 0.04 eV for In (2%; 3 molecules; 0.08 eV in the final-state part alone). In tests on a few insulators and semiconductors, a line moved by 0.03 eV on average and 0.16 at most with the holes twice as far apart, at the same coverage (21 holes, in PBEsol); by 0.03 eV on average and 0.10 at most with a thicker slab (9 holes, in PBEsol); by 0.01 eV on average and 0.08 at most with a finer k-mesh (15 holes, in PBEsol); by 0.03 eV on average and 0.13 at most with a cutoff of 600 eV and exact projectors (9 holes, in r²SCAN). Between our thin slabs of one compound, the distance of the substrate's own lines from each other varies by up to about 0.4 eV (0.7 in SrTiO₃). No shift of a surface species from a free molecule was checked against measurements, and such a one also has the error of the face's vacuum level. The lines are for this coverage, and include the field of the species in the other cells. In three PBEsol tests outside metals, a quarter of the coverage moved a line by 0.14 to 0.37 eV, or 14 to 27% of the species' change to the vacuum level. A line also depends on its structure: bonds 0.02 Å shorter moved one molecule's Hf 4f by 0.22 eV.", "substrate": {"about": "Its own lines are of a hole on one atom near the clean slab's middle, which is only 4 Å under its outermost atoms, moved by their initial-state shifts to the mean of that element's atoms there.", "binding_energy_eV": {"In 3d5/2": {"r²SCAN": 449.37, "HSE06": 449.38, "PBEsol": 449.3}, "O 1s": {"r²SCAN": 534.94, "HSE06": 534.9, "PBEsol": 535.11}}, "standard_deviation_of_those_atoms'_levels_in_r²SCAN_eV": {"In": 0.1, "O": 0.14}, "electronic_permittivity_in_the_slab's_middle_in_r²SCAN": 4.5, "change_of_the_vacuum_level_from_the_clean_face's_in_r²SCAN_eV": 0.35}, "lines": [{"line": "O 1s", "atom": "O1", "which_is": "O in Hhfac, bonded to C, and to In of the surface", "atoms_like_it_with_itself": 1, "bond_lengths_ang": {"C": [1.33], "surface In": [2.23]}, "hydrogen_bonds": ["accepted from O, 1.52 Å from the H"], "height_over_the_clean_face's_outermost_heavy_atom_ang": 1.0, "binding_energy_eV": {"r²SCAN": 536.74, "HSE06": 536.67, "PBEsol": 536.78}, "shifts": [{"from": "the substrate's own line", "eV": {"r²SCAN": 1.8, "HSE06": 1.77, "PBEsol": 1.68}, "initial-state_part_in_r²SCAN_eV": 0.6, "final-state_part_in_r²SCAN_eV": 1.2}, {"from": "free Hhfac's O bonded to C", "eV": {"HSE06": -2.24}, "initial-state_part_in_r²SCAN_eV": -0.89, "final-state_part_in_r²SCAN_eV": -1.27}], "in_r²SCAN": {"bader_charge_without_and_with_the_hole_e": [-1.24, -0.73], "species'_gain_of_bader_electrons_with_the_hole": 0.24, "correction_for_the_hole's_images_already_included_eV": 1.91}}, {"line": "C 1s", "atom": "C2", "which_is": "C in Hhfac, bonded to O and 2 C, and to O of the surface", "atoms_like_it_with_itself": 1, "bond_lengths_ang": {"O": [1.45], "C": [1.49, 1.54], "surface O": [1.41]}, "height_over_the_clean_face's_outermost_heavy_atom_ang": 1.3, "binding_energy_eV": {"r²SCAN": 293.58, "HSE06": 293.74, "PBEsol": 293.5}, "shifts": [{"from": "free Hhfac's C bonded to O and 2 C (the one at 294.33 eV in r²SCAN, 1.31, 1.36 and 1.52 Å from its heavy neighbours)", "eV": {"r²SCAN": -0.75, "HSE06": -0.74, "PBEsol": -0.76}, "initial-state_part_in_r²SCAN_eV": 0.31, "final-state_part_in_r²SCAN_eV": -1.06}], "in_r²SCAN": {"bader_charge_without_and_with_the_hole_e": [1.04, -0.06], "species'_gain_of_bader_electrons_with_the_hole": 0.67, "correction_for_the_hole's_images_already_included_eV": 1.94}}, {"line": "F 1s", "atom": "F3", "which_is": "F in Hhfac, bonded to C", "atoms_like_it_with_itself": 6, "bond_lengths_ang": {"C": [1.34]}, "height_over_the_clean_face's_outermost_heavy_atom_ang": 2.7, "binding_energy_eV": {"r²SCAN": 692.86, "HSE06": 692.86, "PBEsol": 692.82}, "shifts": [{"from": "free Hhfac's F bonded to C (the mean of 6 such atoms, at 694.49 eV in r²SCAN, which lie from 694.41 to 694.63)", "eV": {"r²SCAN": -1.63, "HSE06": -1.67, "PBEsol": -1.63}, "initial-state_part_in_r²SCAN_eV": -0.68, "final-state_part_in_r²SCAN_eV": -0.95}], "in_r²SCAN": {"bader_charge_without_and_with_the_hole_e": [-0.66, 0.07], "species'_gain_of_bader_electrons_with_the_hole": 0.14, "range_of_the_like_atoms'_initial-state_shifts_from_this_one_eV": [-0.03, 0.36], "correction_for_the_hole's_images_already_included_eV": 2.12}}, {"line": "O 1s", "atom": "O4", "which_is": "O in Hhfac, bonded to H and C, and to In of the surface", "atoms_like_it_with_itself": 1, "bond_lengths_ang": {"H": [1.03], "C": [1.45], "surface In": [2.22]}, "hydrogen_bonds": ["donated to O, 1.52 Å from the H"], "height_over_the_clean_face's_outermost_heavy_atom_ang": 1.0, "binding_energy_eV": {"r²SCAN": 538.01, "HSE06": 538.04, "PBEsol": 537.99}, "shifts": [{"from": "the substrate's own line", "eV": {"r²SCAN": 3.08, "HSE06": 3.13, "PBEsol": 2.89}, "initial-state_part_in_r²SCAN_eV": 1.59, "final-state_part_in_r²SCAN_eV": 1.49}, {"from": "free Hhfac's O bonded to H and C", "eV": {"r²SCAN": -2.42, "HSE06": -2.38, "PBEsol": -2.4}, "initial-state_part_in_r²SCAN_eV": -0.91, "final-state_part_in_r²SCAN_eV": -1.51}], "in_r²SCAN": {"bader_charge_without_and_with_the_hole_e": [-1.2, -0.74], "species'_gain_of_bader_electrons_with_the_hole": 0.29, "correction_for_the_hole's_images_already_included_eV": 1.9}}, {"line": "C 1s", "atom": "C5", "which_is": "C in Hhfac, bonded to O and 2 C", "atoms_like_it_with_itself": 1, "bond_lengths_ang": {"O": [1.33], "C": [1.35, 1.52]}, "height_over_the_clean_face's_outermost_heavy_atom_ang": 1.6, "binding_energy_eV": {"r²SCAN": 291.78, "HSE06": 291.92, "PBEsol": 291.73}, "shifts": [{"from": "free Hhfac's C bonded to O and 2 C (the one at 294.47 eV in r²SCAN, 1.23, 1.43 and 1.54 Å from its heavy neighbours)", "eV": {"r²SCAN": -2.68, "HSE06": -2.81, "PBEsol": -2.63}, "initial-state_part_in_r²SCAN_eV": -1.29, "final-state_part_in_r²SCAN_eV": -1.39}], "in_r²SCAN": {"bader_charge_without_and_with_the_hole_e": [0.56, -0.48], "species'_gain_of_bader_electrons_with_the_hole": 0.24, "correction_for_the_hole's_images_already_included_eV": 1.98}}, {"line": "C 1s", "atom": "C6", "which_is": "C in Hhfac, bonded to 3 F and C", "atoms_like_it_with_itself": 2, "bond_lengths_ang": {"F": [1.34, 1.34, 1.34], "C": [1.54]}, "height_over_the_clean_face's_outermost_heavy_atom_ang": 2.4, "binding_energy_eV": {"r²SCAN": 296.97, "HSE06": 297.2, "PBEsol": 296.79}, "shifts": [{"from": "free Hhfac's C bonded to 3 F and C (the one at 299.11 eV in r²SCAN, 1.34, 1.34, 1.34 and 1.52 Å from its heavy neighbours)", "eV": {"PBEsol": -2.11}, "initial-state_part_in_r²SCAN_eV": -0.97, "final-state_part_in_r²SCAN_eV": -1.17}], "in_r²SCAN": {"bader_charge_without_and_with_the_hole_e": [1.89, 0.91], "species'_gain_of_bader_electrons_with_the_hole": 0.21, "range_of_the_like_atoms'_initial-state_shifts_from_this_one_eV": [0.0, 0.3], "correction_for_the_hole's_images_already_included_eV": 2.07}}, {"line": "C 1s", "atom": "C7", "which_is": "C in Hhfac, bonded to H and 2 C", "atoms_like_it_with_itself": 1, "bond_lengths_ang": {"H": [1.08], "C": [1.35, 1.49]}, "height_over_the_clean_face's_outermost_heavy_atom_ang": 1.9, "binding_energy_eV": {"r²SCAN": 289.39, "HSE06": 289.45, "PBEsol": 289.43}, "shifts": [{"from": "free Hhfac's C bonded to H and 2 C", "eV": {"r²SCAN": -2.4, "HSE06": -2.38, "PBEsol": -2.37}, "initial-state_part_in_r²SCAN_eV": -0.96, "final-state_part_in_r²SCAN_eV": -1.44}], "in_r²SCAN": {"bader_charge_without_and_with_the_hole_e": [0.11, -1.21], "species'_gain_of_bader_electrons_with_the_hole": 0.25, "correction_for_the_hole's_images_already_included_eV": 1.98}}, {"line": "In 3d5/2", "atom": "In8", "which_is": "surface In bonded to 5 O, and to O of the species", "atoms_like_it_with_itself": 2, "bond_lengths_ang": {"O": [2.12, 2.12, 2.22, 2.24, 2.26], "species O": [2.23]}, "height_over_the_clean_face's_outermost_heavy_atom_ang": -1.2, "binding_energy_eV": {"r²SCAN": 449.51, "HSE06": 449.52, "PBEsol": 449.42}, "shifts": [{"from": "the substrate's own line", "eV": {"r²SCAN": 0.14, "HSE06": 0.13, "PBEsol": 0.12}, "initial-state_part_in_r²SCAN_eV": 0.05, "final-state_part_in_r²SCAN_eV": 0.09}], "in_r²SCAN": {"bader_charge_without_and_with_the_hole_e": [1.95, 2.37], "correction_for_the_hole's_images_already_included_eV": 1.69}}, {"line": "O 1s", "atom": "O9", "which_is": "surface O bonded to 3 In, and to C of the species", "atoms_like_it_with_itself": 1, "bond_lengths_ang": {"In": [2.3, 2.35, 2.45], "species C": [1.41]}, "height_over_the_clean_face's_outermost_heavy_atom_ang": 0.2, "binding_energy_eV": {"r²SCAN": 536.53, "HSE06": 536.51, "PBEsol": 536.61}, "shifts": [{"from": "the substrate's own line", "eV": {"r²SCAN": 1.59, "HSE06": 1.61, "PBEsol": 1.5}, "initial-state_part_in_r²SCAN_eV": 0.82, "final-state_part_in_r²SCAN_eV": 0.77}], "in_r²SCAN": {"bader_charge_without_and_with_the_hole_e": [-1.23, -0.75], "correction_for_the_hole's_images_already_included_eV": 1.83}}], "agreement_of_the_functionals": {"shifts_whose_sign_they_agree_on": 11, "shifts_whose_sign_they_disagree_on": 0, "their_mean_span": "0.09 eV, or 5% of the shifts' mean size"}, "clean_face's_top_atoms'_binding_energies_in_r²SCAN_eV": ["O bonded to 3 In, 0.0 Å deep: 534.11", "In bonded to 6 O, 0.8 Å deep: 448.85", "In bonded to 6 O, 1.1 Å deep: 449.18", "In bonded to 5 O, 0.9 Å deep: 449.55", "O bonded to 4 In, 1.8 Å deep: 534.76", "O bonded to 3 In, 0.4 Å deep: 534.51", "O bonded to 3 In, 0.5 Å deep: 534.94"], "structure": {"about": "In Å, with z along the outward normal. The atoms with lines are numbered, and the rest of the species and the slab's nearest atoms follow.", "cell_ang": [[14.324, 0.0, 0.0], [-7.162, 12.405, 0.0], [0.0, 0.0, 22.0]], "atoms": ["O1 0.00 0.00 0.00", "C2 2.43 1.57 0.39", "F3 4.32 2.04 1.74", "O4 1.17 2.21 0.08", "C5 1.04 -0.47 0.68", "C6 3.08 2.47 1.46", "C7 2.19 0.19 0.91", "In8 -0.12 -0.58 -2.15", "O9 3.23 1.61 -0.76", "C 0.83 -1.83 1.30", "F 1.96 -2.41 1.72", "F 0.24 -2.71 0.43", "F -0.01 -1.75 2.35", "F 3.17 3.73 1.02", "F 2.37 2.48 2.60", "H 2.99 -0.27 1.48", "H 0.49 1.44 0.04", "O -1.87 0.59 -2.42", "O 1.70 -1.56 -1.68", "O -0.30 -0.70 -4.36", "In 1.57 2.95 -1.97", "O -0.67 -2.74 -2.36", "O 1.38 0.99 -2.78", "In 3.17 -0.21 -2.17", "In 5.02 2.73 -1.79", "O 4.87 0.86 -2.99", "O 5.02 4.69 -0.97", "In 1.47 -3.52 -2.09", "O 3.35 3.57 -2.95", "O 1.50 5.01 -1.44", "O -0.39 3.41 -2.61", "In 1.35 0.62 -4.91", "O 4.74 -1.40 -1.31", "In -1.90 0.73 -4.76", "O 6.65 1.64 -0.97", "In -0.47 -2.78 -4.76"]}, "run_times": ["the ground state of a slab in VASP, in PBEsol and then r²SCAN and then HSE06, with its answer to a field (135 atoms): 7,202 s on 16 vCPUs (Intel Xeon).", "a core hole of a slab in VASP, in PBEsol and then r²SCAN and then HSE06, 9 runs (135 atoms): 1,921 to 3,619 s each on 16 vCPUs (AMD EPYC, Intel Xeon)."]}